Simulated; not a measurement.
{"formula": "CsAgS4", "space_group": "P2_12_12_1", "property": "relaxed structure and formation energy", "method": {"name": "r²SCAN+rVV10", "program": "dft"}, "notes": ["A learned potential took the relaxation's first steps, and DFT finished it. No distortion of lower symmetry was looked for, except any that an order of spins or orbitals brings, so the crystal may be unstable against one.", "The hull is built from a list of measured and predicted phases of these elements, in the same method. Most of those were relaxed by a learned potential and then loosely by DFT, which in a few left the potential's cell as it was.", "In our tests the cohesive energies of 22 transition metals missed by 0.4 eV per atom on average, and a compound carries its elements' errors in proportion.", "A label such as S1 counts that element's sites, in the structure's order.", "The formation energy is relative to bcc Cs, fcc Ag and orthorhombic S₈.", "Our list of phases has no other structure of this formula, so none was compared.", "r²SCAN+rVV10 puts Cu's and Ag's filled d levels too high, so such a compound's gap is typically 0.6 to 1.1 eV too narrow, and can close."], "values": {"formation_energy_eV_per_atom": -0.491, "energy_above_hull_meV_per_atom": 4, "cohesive_energy_eV_per_atom": 3.2, "band_gap_eV": 2.18, "gap_is_direct": true, "least_direct_gap_eV": 2.18, "density_g_per_cm3": 3.79, "volume_Å3_per_atom": 26.93, "magnetic_order": "none", "dimensions_of_bonding": 3, "is_polar": false, "nearest_neighbours_Å": {"S–S": 2.05, "Ag–S": 2.51, "Cs–S": 3.47}, "neighbours": {"Cs": "11 S at 3.47 to 3.97 Å and 2 Ag at 3.82 and 3.83 Å [2 more S at 4.32 to 4.44 Å]", "Ag": "5 S (4 at 2.51 to 2.76 and 1 at 3.10 Å) [1 more S at 3.42 Å]", "S1": "2 S at 2.05 and 2.09 Å (106° apart), 2 Ag at 3.10 and 3.42 Å and 2 Cs at 3.53 and 3.70 Å", "S2": "2 S at 2.09 Å (107° apart), 1 Ag at 2.76 Å and 3 Cs (1 at 3.55, 1 at 3.70 and 1 at 3.97 Å)", "S3": "1 S at 2.09 Å, 2 Ag at 2.51 and 2.52 Å and 3 Cs (1 at 3.54, 1 at 3.84 and 1 at 3.85 Å)", "S4": "1 S at 2.05 Å, 1 Ag at 2.52 Å (S–S–Ag 96°) and 3 Cs (1 at 3.47, 1 at 3.62 and 1 at 3.64 Å)"}, "shortest_distances_of_other_pairs_Å": {"Ag–Ag": 3.78}, "lowest_mixture_of_other_formulas": [{"formula": "Cs2S5", "space_group": "P2_12_12_1", "share_of_atoms": 0.56, "formation_energy_eV_per_atom": -0.779, "structure_is_from": "the Materials Project"}, {"formula": "AgS2", "space_group": "Pa-3", "share_of_atoms": 0.36, "formation_energy_eV_per_atom": -0.093, "structure_is_by_analogy": true}, {"formula": "CsAg7S4", "space_group": "P4/n", "share_of_atoms": 0.08, "formation_energy_eV_per_atom": -0.319, "structure_is_from": "the Materials Project"}], "energy_above_that_mixture_meV_per_atom": 4}, "structure": {"cell": {"a": 5.545, "b": 8.704, "c": 13.391}, "sites": [["Cs", "4a", 0.1475, 0.0701, 0.3369], ["Ag", "4a", 0.0474, 0.1309, 0.0566], ["S", "4a", 0.0812, 0.5616, 0.9173], ["S", "4a", 0.1294, 0.3626, 0.8321], ["S", "4a", 0.111, 0.6982, 0.6131], ["S", "4a", 0.2279, 0.8742, 0.1011]], "relaxed_in": "r²SCAN+rVV10", "before_relaxation": {"source": "a guess, made by putting other elements into another crystal's structure, and relaxing or resizing it with learned potentials", "space_group": "P2_12_12_1", "cell": {"a": 5.579, "b": 9.026, "c": 13.867}, "sites": [["Cs", "4a", 0.1612, 0.0849, 0.3403], ["Ag", "4a", 0.0292, 0.142, 0.0574], ["S", "4a", 0.0588, 0.548, 0.9171], ["S", "4a", 0.1182, 0.3546, 0.8375], ["S", "4a", 0.12, 0.694, 0.6107], ["S", "4a", 0.2079, 0.8923, 0.105]]}}, "notes_on_the_results": {"notes": ["Through its 5 S, Ag shares corners with 2 Ag (Ag–S–Ag 97°). That count leaves out Cs.", "No moments survive from a start with parallel spins.", "The band gap is direct, at the zone-boundary point k = (0.5, 0.5, 0). Here k is in the reciprocal axes of the conventional cell."], "on_the_method": {"known_error": "On compounds with a large volume per atom in our tests, it missed measured formation enthalpies by 0.06 eV per atom and volumes by 1.7% on average. Its competing phases and elements may have used any of our builds. Put on one zero, their energies agreed within 0.13 meV per atom in nine of ten, but about one magnetic run in fifty ended in another state."}}, "run_times": {"relaxation_and_ground_state": ["The learned potential PET-MAD, first guess at the structure, which DFT may not use (24 atoms): 10 s on 4 vCPUs (AMD EPYC).", "r²SCAN+rVV10 single point, 2 runs (24 atoms): 19 s (16 k-points, spin-polarised) and 20 s (60 k-points) on 16 vCPUs (Intel Xeon).", "r²SCAN+rVV10 relaxation (24 atoms, 16 k-points, 8 steps): 16 s on 16 vCPUs (Intel Xeon).", "r²SCAN+rVV10 single point with band energies (24 atoms, 16 k-points, bands at 47 k-points): 18 s on 16 vCPUs (Intel Xeon).", "r²SCAN+rVV10 single point with band energies (24 atoms, 16 k-points, bands at 5 k-points): 55 s on 4 vCPUs (Intel Xeon).", "Together these used 24 vCPU-minutes."]}}